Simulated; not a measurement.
{"fragment": "SiCH3", "formula": "SiCH3", "face": "θ-CuAl₂(101)", "about": "Part of a network of reactions for the thermal atomic layer deposition of CuAl2 on itself. The slab was cut from the crystal at rev-vdW-DF2's lattice (a = 6.044, c = 4.870 Å), and is 6.3 Å thick, with its lowest 42% of atoms held and Al and Cu outermost. In rev-vdW-DF2 its surface energy is 20% above that of the lowest face that was tried, (001), at chemical potentials midway between those of the film's equilibria with its two neighbouring solids. In rev-vdW-DF2's tests of this slab with Cl, CO and an adatom, a finer k-mesh than the energies' moved an energy of adsorption by up to 0.03 eV (2.5%), a wider cell (where the site was the same) by 0.01 eV (1.1%), and more held layers by 0.11 eV (10.4%), where the percentages are of those energies' mean size. By rev-vdW-DF2's static energies this ending would take up more Al even at the film's Al-poor limit, so a lone fragment here binds to a face that would probably be partly covered. The film is taken to be this form of the crystal, though it may grow in another, or be amorphous.", "method": "Plane-wave PAW DFT. rev-vdW-DF2 made the structures and vibrations, from starts that learned potentials proposed, and r²SCAN+rVV10, optB88-vdW and RPBE are single points on those structures. optB88-vdW is close kin to rev-vdW-DF2, so their agreement shows little, and RPBE has no dispersion, so it binds large fragments too weakly. A star marks what is adsorbed. Each fragment is alone in its cell on a clean face, where a film that grows is crowded and rough. Energies are electronic, with no zero-point energy unless they say so. The slab is Al48Cu24, with its lowest 30 atoms held, in a cell of 1.41 nm² by 22.5 Å, with a dipole correction. Its k-mesh is 2×2 shifted for structures and 3×3 shifted for energies, which are extrapolated from a Gaussian smearing of 0.2 eV. Each energy had a search for lower electronic states. rev-vdW-DF2's also tested for a magnet, and the other methods have spin only where it found one. Free molecules and solids were relaxed in rev-vdW-DF2 too, in cells and meshes of their own, and each method has one cutoff for them and the slab. Atoms count as bonded within 1.22 times the sum of their covalent radii plus 0.1 Å, and hollows of different stacking aren't told apart. Wavenumbers are with the slab held still, so by the reduced mass the stretch of a bond to one of its atoms is too low, by up to about half where that atom is much the lighter.", "search": "The learned potential PET-MAD relaxed 40 starts, which were made by docking it at random sites. It then tried 16 changes to the lowest. Another learned potential relaxed 96 more starts. DFT relaxed 4 of the proposed structures.", "known_errors": ["Against 9 binding energies of H, O and small molecules on Ru, Rh and Ir, derived from measurements, the mean absolute error was 0.33 eV (29% of the mean size) in rev-vdW-DF2, 0.49 (43%) in r²SCAN+rVV10, 0.33 (29%) in optB88-vdW and 0.29 (25%) in RPBE. In rev-vdW-DF2, all of them were too strong. RPBE's error is mostly that of NH₃ and two alkanes, which it binds too weakly or not at all. In rev-vdW-DF2, 7 differences between them of over 0.2 eV (0.61 on average) were 25% off, and 100% had the right sign. So rev-vdW-DF2 missed our pass mark (0.2 eV and 25%, with differences under 50% off and 85% right in sign). Trends between faces are barely tested. No measured case had a halogen, a precursor or a large ligand, or was on Mo or a compound.", "A random 75 early fragments were searched again, about three times as hard and from another seed. In rev-vdW-DF2 that found a state over 0.1 eV lower (3% of a mean formation energy) in 6 of them, by at most 0.8 eV. The larger ones among them had had about 50 to 65 starts on PET-MAD, where later ones have 112."], "formation_energy_eV": {"reaction": "CH4(g) + SiH4(g) → SiCH3* + 2.5 H2(g)", "rev-vdW-DF2": 0.16, "r²SCAN+rVV10": 0.18, "optB88-vdW": 0.29, "RPBE": 0.49, "range": "0.33 eV, 118% of their mean size (0.13 eV without RPBE)", "signs": "agree"}, "in_rev-vdW-DF2": {"bonded": "Si to 5 Al and 1 Cu", "bonds_to_the_slab_Å": {"Si5–Cu(s)": [2.42], "Si5–Al(s)": [2.57, 2.62, 2.81, 2.87, 2.94]}, "own_bonds_Å": {"C1–H2": 1.1, "C1–H3": 1.1, "C1–H4": 1.1, "C1–Si5": 1.91}, "bader_charge_e": -0.88, "bader_charges_e": {"C1": -0.69, "H2": 0.02, "H3": 0.02, "H4": 0.02, "Si5": -0.25}, "work_function_eV": {"clean": 4.6, "with_it": 4.4}, "d_band_centre_of_the_bonded_atoms_when_clean_eV": -3.3, "largest_move_of_a_slab_atom_Å": 0.42, "wavenumbers_cm-1": "64 81 116 168 171 246 637 705 732 1203 1392 1393 2929 3009 3026", "structure_Å": "C1 0.00 0.00 2.80; H2 -1.00 0.33 3.12; H3 0.20 -0.99 3.23; H4 0.75 0.71 3.18; Si5 0.06 -0.13 0.90; Al(s) 0.24 -0.04 -1.97; Al(s) -1.75 1.44 -0.56; Al(s) 1.19 -2.41 -0.59; Cu(s) 2.21 -0.11 -0.21; Al(s) 0.99 2.13 -0.06; Al(s) -1.80 -1.64 -0.01"}, "run_times": ["a search for a fragment's poses with the learned potential PET-MAD (77 atoms): 158 s on 16 vCPUs (AMD EPYC).", "relaxations with a learned potential, and not DFT (77 atoms): 21 s on one shared H100.", "rev-vdW-DF2 relaxation of a slab, 5 runs (72 to 77 atoms): 53 to 416 s each on 16 vCPUs (AMD EPYC, Intel Xeon).", "rev-vdW-DF2 single point on a slab, with a search for lower electronic states, 3 runs (72 to 77 atoms): 18 to 276 s each on 16 vCPUs (AMD EPYC, Intel Xeon).", "r²SCAN+rVV10 single point on a slab, with a search for lower electronic states, 2 runs (72 to 77 atoms): 152 to 420 s each on 16 vCPUs (Intel Xeon).", "optB88-vdW single point on a slab, with a search for lower electronic states, 2 runs (72 to 77 atoms): 28 to 103 s each on 16 vCPUs (AMD EPYC, Intel Xeon).", "RPBE single point on a slab, with a search for lower electronic states, 2 runs (72 to 77 atoms): 21 to 37 s each on 16 vCPUs (AMD EPYC).", "rev-vdW-DF2 force constants of an adsorbate by finite differences in the DFT code (77 atoms): 1,365 s on 16 vCPUs (Intel Xeon)."]}